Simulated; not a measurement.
{"formula": "Mg3Ga", "space_group": "I4/mmm", "property": "Bader charges", "method": {"name": "r²SCAN, with Bader's analysis of the density", "program": "our DFT code", "known_error": "In our tests on over 100 crystals, our DFT code's and VASP's mean charges of an element differed by 0.01 e in the median, and by about 0.3 e at most, in perchlorates, where our DFT code's match a calculation with all the electrons."}, "notes": ["Sites are numbered by element in the order of the structure's list, and are given only where an element's atoms differ by 0.05 e or more.", "A Bader charge is not an oxidation state: in a salt it's usually smaller, and in an alloy it also counts how the atoms share the space.", "Our own script averages the atoms' charges, and gives any maximum of the density on a bond between two like atoms of a non-metal or metalloid to those atoms.", "Electrons between the atoms, as in an electride, count as an atom's unless the density has a maximum there."], "values": {"mean_charges_e": {"Mg": 1.1, "Ga": -3.3}, "charges_of_unlike_sites_e": {"Mg1": 0.79, "Mg2": 1.25}, "mean_basin_volumes_Å3": {"Mg": 10.7, "Ga": 48.9}}, "structure": {"cell": {"a": 4.319, "c": 8.694}, "sites": [["Mg", "2a", 0, 0, 0], ["Mg", "4d", 0, 0.5, 0.25], ["Ga", "2b", 0, 0, 0.5]], "relaxed_in": "r²SCAN", "starting_structure": "a calculated one from the Alexandria database"}, "ground_state": {"method": "r²SCAN", "program": "our DFT code", "energy_above_hull_meV_per_atom": 62, "magnetic_order": "none"}, "notes_on_the_results": {"notes": ["The remaining notes are on the crystal's structure and ground state.", "The crystal's relaxation began in space group Fmmm with 4 atoms in the primitive cell, and ended within 0.03 Å of the higher symmetry of space group I4/mmm.", "Another structure of this formula, one built by analogy with a form of Mg₃In, in space group R-3m, lies 27 meV per atom below the crystal."]}, "run_times": {"this_property": ["Our DFT code, r²SCAN single point with Bader charges (4 atoms, 15×15×15 k-mesh): 31 s on 4 vCPUs (Intel Xeon)."]}}